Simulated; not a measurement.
{"formula": "V2O3(SeO4)2", "space_group": "C2/c", "property": "point defect", "of": {"defect": "Mo on V's site"}, "method": {"name": "r²SCAN supercell at one k-point, searched from several starting structures in PBEsol, relaxed in VASP, given its energies by single points in our DFT code, corrected for its size, and set against HSE06's band edges", "program": "VASP 6.6.1 for the supercells' structures, with our DFT code for their energies, our DFT code for the band edges and the permittivity, and pydefect 0.10.1 for the correction", "known_error": "Twenty donors' levels were 0.15 eV from measured ones on average, but the seven deeper than 0.1 eV were 0.4 off and the worst 1.4; formation energies were 0.5 eV off for Schottky and Frenkel pairs, nearly all in halides, and a like calculation of neutral oxygen vacancies was 0.8 eV off. All those tests but the oxygen vacancies' had VASP's energies for the supercells, and not our DFT code's. The cells weren't relaxed again in our DFT code, which would usually change the energies only slightly. A capture's relaxation and emission peak are more sensitive to that."}, "notes": ["Charges from +1 to −1 were calculated, in a supercell of 90 atoms whose images lie 9.8 Å apart. There, at one mean-value k-point, away from Γ, VASP relaxed eleven defect structures with PBEsol, and then, with r²SCAN, the best at each charge that the defect held. A relaxation stops, often at its first step in the second functional, once it is predicted to gain under 4 meV more in the first or 8 meV in the second, and that gain is counted. One that runs out of steps may have up to 50 meV left. The size correction (after Kumagai and Oba) uses a static permittivity of 7.6 to 17.9 by axis.", "The remaining notes are on the crystal's structure and ground state.", "In our tests on thirteen oxides of pentavalent V, the gap in r²SCAN was from 13% narrower than the measured one to 30% wider, and more often wider."], "caution": "Some of these results are doubtful; see the notes after them.", "values": {"host_band_gap_eV": 3.74, "stable_charges": [1, 0, -1], "transition_levels": [{"charges": "+1/0", "above_valence_band_eV": 2.91, "below_conduction_band_eV": 0.83}, {"charges": "0/-1", "above_valence_band_eV": 3.41, "below_conduction_band_eV": 0.32}], "formation_energy_with_fermi_level_at_valence_band_top_eV": {"+1": -2.11, "0": 0.8, "-1": 4.22}, "formation_energy_with_fermi_level_in_mid_gap_eV": -0.24, "growth_for_these_energies": {"chemical_potentials_from_elements_at_0_K_eV": {"Mo": -8.28, "V": -8.77}, "in_equilibrium_with": ["the phases into which the crystal would decompose, in its place", "solid V₂O₃(SeO₃)₂ from the Materials Project", "solid MoO₃ from the Materials Project", "solid (VO)₂(SeO₃)₃ from the Materials Project"]}, "unpaired_electrons": {"+1": 0, "0": 1, "-1": 0}, "capture_of_a_carrier": {"charge_before": 0, "captures": "hole", "zero_phonon_line_eV": 2.91, "relaxation_energy_eV": 0.58, "mean_phonon_energy_meV": 96, "huang_rhys_factor": null, "classical_barrier_to_nonradiative_capture_eV": null, "emission_peak_if_radiative_eV": 2.33, "emission_width_at_300_K_eV": 0.57}}, "structure": {"cell": {"a": 15.398, "b": 5.567, "c": 9.815, "beta": 111.54}, "sites": [["V", "8f", 0.1214, 0.0863, 0.2933], ["Se", "8f", 0.1467, 0.3647, 0.5995], ["O", "4e", 0, 0.1123, 0.25], ["O", "8f", 0.0909, 0.4059, 0.1254], ["O", "8f", 0.0956, 0.1095, 0.6181], ["O", "8f", 0.1474, 0.3634, 0.4306], ["O", "8f", 0.1514, 0.1157, 0.9113], ["O", "8f", 0.2445, 0.151, 0.2805]], "relaxed_in": "r²SCAN", "starting_structure": "a calculated one from the Materials Project"}, "ground_state": {"method": "r²SCAN", "program": "our DFT code", "energy_above_hull_meV_per_atom": 28, "magnetic_order": "none"}, "notes_on_the_results": {"notes": ["Aligned by the mean electrostatic potential, HSE06's valence-band top lies 0.77 eV below r²SCAN's, and its conduction-band bottom 0.55 eV above r²SCAN's, whose gap is 2.41 eV with the supercell's settings. Unless it is said below, a deep level stays put while those edges move, so its depth changes by that edge's shift.", "The formation energies and levels are from single points in our DFT code with r²SCAN, at the same k-point, on the structures that VASP relaxed: the perfect cell's and the defect's at charges of +1, 0 and −1. The elements' energies are our DFT code's too, as the chemical potentials are. The structures, the spins, the orbitals that decide which states count and the relaxation that follows a capture are VASP's. So are r²SCAN's own gap and band edges above, and the energy by which the perfect crystal traps a carrier, which therefore compares only roughly with the energies here.", "At a charge of +1, it has 3 O at 1.65 to 1.98 Å, where V had 3 O at 1.56 to 1.95 Å. At a charge of 0, with one unpaired electron and 63% of the atoms' spin on one V, it has 3 O at 1.66 to 2.00 Å, where V had 3 O at 1.56 to 1.95 Å. At a charge of −1, it has 4 O at 1.67 to 2.04 Å, where V had 3 O at 1.56 to 1.98 Å.", "By these energies the crystal can't form from O₂ at 1000 K and 1 bar (−1.10 eV for O), so, of the growths that its competing phases allow, the one that needs the least of that gas is taken, whether or not it is the best. These energies put the crystal 24 meV per atom above its competing phases of other formulas, which is within the functional's error, so it is taken as level with them, which narrows the chemical potentials' range or fixes them.", "At a charge of 0 the defect can capture a hole from the valence-band top, which frees 2.91 eV. The atoms then move, by 1.4 amu^½ Å in mass-weighted distance, and give 0.58 eV to phonons, so the emission peaks at 2.33 eV. Of that relaxation, 0.23 eV is the correction for the cell's size, mostly for the ions' polarisation beyond it. The motion and its forces are only those within the cell. By the forces that set off that motion, the phonons' mean energy is 96 meV. That makes the band 0.56 eV wide at half its height in the cold, and 0.57 eV at 300 K. The classical barrier to capture and the Huang–Rhys factor are too sensitive to the small forces that were left on the initial structure to be given. Any error in HSE06's gap passes into these energies. Stiff modes rule the phonons' mean energy, so a Huang–Rhys factor made from it would be a lower bound. This isn't the light of a transition within Mo's own d or f shells, which wasn't calculated. The hole is taken from its band's edge, though by this method it first traps itself in this crystal, by 0.67 eV, which would lower the zero-phonon line by as much. In our tests in GaN, this method's emission peaks were 0.15 to 0.9 eV too low.", "Where Mo has a partly filled d or f shell, its levels are less sure, since r²SCAN misplaces such a shell. At a charge of −1 the extra electrons spread widely from each of the search's usual starting structures that settled in PBEsol, whose conduction band lies too low. So four distorted starting structures were relaxed again at a k-point where that band lies 0.16 eV higher. The lowest structure that kept those electrons localised was relaxed in r²SCAN at the usual k-point, and kept them there too.", "With the Fermi level less than 2.11 eV above the valence-band top its energy is below zero, so it would form until it had pushed the Fermi level back.", "The level (0/−1) lies inside r²SCAN's own conduction band, and would leave the gap if it moved with that edge to HSE06's. By this method, the last electron at a charge of −1 is bound hardly more deeply, if at all, than one that traps itself in the perfect crystal, which gains 0.50 eV with its self-interaction avoided. So it may belong or pass to the host, and that charge may not be stable. Each charge's spin was chosen at a k-point that splits degenerate levels, and in PBEsol unless another came close there, so a higher one may be the true one. Only the nearest neighbours are listed, so longer bonds may be left out. In such a compound of V, HSE06's gap may be too wide as well as too narrow, and the levels' depths err with it. The edges' error also passes into the formation energies of charged states, and of those with a shallow or localised carrier."]}, "run_times": {"this_property": ["Our DFT code, r²SCAN single point, 5 runs: from 16 s (30 atoms, 30 k-points) to 63 s (90 atoms, 1 k-point, spin-polarised) on 4 vCPUs (Intel Xeon), summing to 3.5 min.", "Our DFT code, HSE06 single point with band energies (30 atoms, 30 k-points, bands at 2 k-points): 4.3 min on 16 vCPUs (AMD EPYC).", "Our DFT code, r²SCAN single point with band energies (30 atoms, 60 k-points, bands at 4 k-points): 10 s on 16 vCPUs (AMD EPYC).", "Our DFT code, r²SCAN DFPT Γ-point phonons, permittivity and Born charges with their ground state (30 atoms, 36 k-points, further k-points of its own for the field's response): 6 s on one H100 GPU.", "pydefect, finite-size charge corrections, 13 runs: 2 to 4 s each on 4 vCPUs, summing to 33 s.", "Its runs, timed or not, include those on the perfect crystal, and any on an element, but not those behind its hull of competing phases."]}}